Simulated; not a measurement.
{"formula": "Ac2NSBr", "space_group": "C2/m", "property": "relaxed structure and formation energy", "method": {"name": "r²SCAN+rVV10", "program": "dft", "known_error": "On compounds with a large volume per atom in our tests, it missed measured formation enthalpies by 0.06 eV per atom and volumes by 1.7% on average."}, "notes": ["A learned potential took the relaxation's first steps, and DFT finished it. No distortion of lower symmetry was looked for, except any that an order of spins or orbitals brings, so the crystal may be unstable against one.", "The values with spin–orbit coupling rest on a further run, with no atom moved. All the others leave it out.", "The hull is built from a list of measured and predicted phases of these elements, in the same method. Most of those were relaxed by a learned potential and then loosely by DFT, which in a few left the potential's cell as it was.", "A label such as Ac1 counts that element's sites, in the structure's order.", "Our list of phases has no other structure of this formula, so none was compared.", "Actinium has no stable isotope, so this crystal is radioactive.", "The gap in r²SCAN+rVV10 is typically 20 to 30% too narrow, by our tests."], "values": {"formation_energy_eV_per_atom": -2.152, "energy_above_hull_meV_per_atom": 23, "cohesive_energy_eV_per_atom": 5.56, "band_gap_eV": 1.5, "gap_is_direct": false, "least_direct_gap_eV": 2.16, "density_g_per_cm3": 6.84, "volume_Å3_per_atom": 28.17, "magnetic_order": "none", "formation_energy_with_spin_orbit_eV_per_atom": -2.146, "band_gap_with_spin_orbit_eV": 1.47, "least_direct_gap_with_spin_orbit_eV": 2.14, "dimensions_of_bonding": 3, "is_polar": false, "nearest_neighbours_Å": {"Ac–N": 2.46, "Ac–S": 2.97, "Ac–Br": 3.27}, "neighbours": {"Ac1": "2 N at 2.46 and 2.47 Å (80° apart), 2 S at 2.97 Å, 3 Br (2 at 3.27 and 1 at 4.15 Å) and 3 Ac (1 at 3.77 and 2 at 4.06 Å)", "Ac2": "2 N at 2.54 Å (112° apart), 3 S (1 at 2.98 and 2 at 3.15 Å) and 2 Br at 3.28 and 3.37 Å", "N": "4 Ac (1 at 2.46, 1 at 2.47 and 2 at 2.54 Å)", "S": "5 Ac (2 at 2.97, 1 at 2.98 and 2 at 3.15 Å)", "Br": "5 Ac (4 at 3.27 to 3.37 and 1 at 4.15 Å)"}, "lowest_mixture_of_other_formulas": [{"formula": "Ac4N2S3", "space_group": "C2/c", "share_of_atoms": 0.6, "formation_energy_eV_per_atom": -2.144, "structure_is_by_analogy": true}, {"formula": "Ac2NBr3", "space_group": "Ibam", "share_of_atoms": 0.4, "formation_energy_eV_per_atom": -2.221, "structure_is_by_analogy": true}], "energy_above_that_mixture_meV_per_atom": 23}, "structure": {"cell": {"a": 16.102, "b": 4.218, "c": 9.346, "beta": 117.44}, "sites": [["Ac", "4i", 0.1148, 0, 0.1907], ["Ac", "4i", 0.3876, 0, 0.183], ["N", "4i", 0.0547, 0, 0.8951], ["S", "4i", 0.2608, 0, 0.8285], ["Br", "4i", 0.391, 0, 0.5468]], "relaxed_in": "r²SCAN+rVV10", "before_relaxation": {"source": "a calculated one from the Alexandria database", "space_group": "C2/m", "cell": {"a": 16.234, "b": 4.23, "c": 9.409, "beta": 115.78}, "sites": [["Ac", "4i", 0.1106, 0, 0.1862], ["Ac", "4i", 0.3844, 0, 0.1794], ["N", "4i", 0.0568, 0, 0.897], ["S", "4i", 0.2642, 0, 0.8307], ["Br", "4i", 0.3989, 0, 0.5558]]}}, "notes_on_the_results": {"notes": ["Through its 2 N, 2 S and 3 Br, Ac1 shares a face with 1 Ac, edges with 9 Ac, and corners with 5 Ac. Through its 2 N, 3 S and 2 Br, Ac2 shares a face with 1 Ac, edges with 9 Ac, and corners with 5 Ac.", "The formation energy is relative to fcc Ac, N₂ molecules, orthorhombic S₈ and solid Br₂.", "No moments survive from a start with parallel spins.", "The band gap is indirect, from a point near k = (0.03, 0.51, −0.02) to Γ. The least direct gap lies at Γ. Here k is in the reciprocal axes of the conventional cell."]}, "run_times": {"relaxation_and_ground_state": ["The learned potential PET-MAD, first guess at the structure, which DFT may not use (10 atoms): 12 s on 4 vCPUs (AMD EPYC).", "r²SCAN+rVV10 single point, 2 runs (10 atoms): 51 s (24 k-points) and 88 s (36 k-points, spin-polarised) on 4 vCPUs (Intel Xeon).", "r²SCAN+rVV10 single point (10 atoms, 144 k-points): 25 s on 16 vCPUs (Intel Xeon).", "r²SCAN+rVV10 relaxation (10 atoms, 36 k-points, 8 steps): 66 s on 16 vCPUs (AMD EPYC).", "r²SCAN+rVV10 single point with band energies (10 atoms, 36 k-points, bands at 85 k-points): 13 s on 16 vCPUs (AMD EPYC).", "r²SCAN+rVV10 single point with band energies, 2 runs (10 atoms, 36 k-points): 51 s (bands at 20 k-points) and 69 s (bands at 15 k-points) on 4 vCPUs (Intel Xeon).", "r²SCAN+rVV10+SOC single point with band energies (10 atoms, 24 k-points, bands at 11 k-points): 25 s on 16 vCPUs (AMD EPYC).", "Together these used 52 vCPU-minutes."]}}